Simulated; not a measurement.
{"formula": "CaNiAgGe", "space_group": "P4/nmm", "property": "optical response and colour of a metal", "method": {"name": "r²SCAN", "program": "dft", "known_error": "In our tests on 21 metals, its reflectance near 633 nm missed the measured one by 4 percentage points in the median, but by 19 to 28 in copper, TiN and AuAl₂, and in an earlier test by 38 in VN."}, "notes": ["The spectrum is that of independent particles, without local fields or spin–orbit coupling. The free electrons' damping isn't calculated, but taken as 0.1 eV. The transitions between bands are smeared by 0.1 eV, and their lifetimes, which would smooth peaks and dips, are left out.", "A reflectance is a flat surface's at normal incidence, and the colour is that of its mirror reflection in daylight. They and ε are means over polarisations. The film is free-standing and has that mean ε, and the sunlight is AM1.5G. The sphere is far smaller than the wavelength, and a value for a range is a mean over photon energy.", "r²SCAN puts the filled d bands of Ag too high, so any transitions from them begin too low, in a true metal by some tenths of an eV.", "The lowest plasmon is taken as the first energy at which ε₁ rises through zero with an ε₂ under 2, or under 5 if that zero is sharp. The strongest peak of energy loss can lie far higher. Over 8 eV ε₁ often grazes zero, so the plasmon can be many eV wide, and another zero could have counted. Its energy hasn't been tested against measurement."], "values": {"unscreened_plasma_energy_of_free_electrons_eV": 4.85, "least_unscreened_plasma_energy_over_polarisations_eV": 3.66, "polarisation_of_plasmon_and_onset": "across c", "lowest_plasmon_eV": 12.13, "interband_onset_eV": null, "reflectance_percent": {"450 nm": 46, "550 nm": 55, "633 nm": 59, "650 nm": 59}, "permittivity_at_633_nm": {"ε1": -6.8, "ε2": 11}, "interband_ε2": {"0.5 eV": 52, "0.75 eV": 39, "1 eV": 26, "1.25 eV": 18, "1.5 eV": 11, "2 eV": 10, "3 eV": 6.1, "5 eV": 4.7}, "plasmonic_quality_−ε1/ε2_at_633_nm": 0.61, "colour_CIELAB": {"L*": 79, "a*": 1, "b*": 9, "C*": 9}, "sunlight_absorbed_by_an_opaque_piece_percent": 37, "daylight_through_a_10_nm_film_percent": 42, "width_of_hyperbolic_range_eV": 0.0, "absorption_of_a_small_sphere_in_water_um2_per_um3": {"400 to 700 nm": 30, "700 to 1350 nm": 6.3}, "mean_interband_ε2_from_800_to_2500_nm": 28}, "structure": {"origin_choice": 2, "cell": {"a": 3.974, "c": 10.01}, "sites": [["Ca", "2c", 0.25, 0.25, 0.2454], ["Ni", "2a", 0.75, 0.25, 0], ["Ag", "2b", 0.75, 0.25, 0.5], ["Ge", "2c", 0.25, 0.25, 0.8768]], "relaxed_in": "r²SCAN", "starting_structure": "a calculated one from the Alexandria database"}, "ground_state": {"method": "r²SCAN", "program": "dft", "energy_above_hull_meV_per_atom": 103, "magnetic_order": "none"}, "notes_on_the_results": {"notes": ["The free electrons' plasma energy is 4.85 eV (5.3 across c and 3.7 along c). The plasmon is given for light polarised across c, where the crystal conducts best. That polarisation's ε₁ first rises through zero at 4.53 eV, but with an ε₂ of 3.9 that is too damped to count as a plasmon. With such a loss a zero counts only if its width is under a fifth of its energy, and this one's width is more than that energy. The lowest zero that is sharp, or has little loss, is the plasmon at 12.13 eV. By axis, the lowest plasmons are: none under 8 eV (a zero at 4.53 eV is too damped) across c and 5.77 eV (a zero at 2.47 eV is too damped) along c.", "Up to 8 eV, the mean ε₂ of the transitions between bands has a local peak of 4.8 at 6.5 eV. For light polarised across c, the ε₂ of the transitions between bands is already over 1 at 0.3 eV, the lowest energy that is looked at, so no onset is given. A clear window, in which it stays under 1 just above the plasmon, is looked for only where the plasmon lies under 5 eV.", "At 633 nm, by axis, ε is −8.4 + 11i across c and −3.6 + 11i along c. Depending on the polarisation, it reflects 63% across c and 51% along c, a contrast of 12 points.", "The absorption of a small sphere of it in water has no strong, clear peak between 0.5 and 5 eV, but rises to 66 μm² per μm³ by 5 eV. The sphere's plasmon needs ε₁ near −3.5 and a small ε₂.", "From 2.47 eV to 3.98 eV, ε₁ is negative for one polarisation and positive for another, and that is the widest of several such stretches. But to count as hyperbolic it has to be larger in size than ε₂ in both, and no such range is 0.05 eV wide. Within that stretch it comes nearest at 2.88 eV, where ε is −4.6 + 6.4i across c and 3.4 + 6.0i along c."]}, "run_times": {"this_property": ["r²SCAN single point with independent-particle optics (8 atoms, 384 k-points, 192-point k-mesh for the optics, 130 bands, k·p interpolation between the k-points): 42 s on 4 vCPUs (AMD EPYC)."]}}